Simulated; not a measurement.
{"formula": "BaGaAlTe4", "space_group": "P4/nbm", "property": "point defect", "of": {"defect": "Ga on Al's site"}, "method": {"name": "DD-RSH-CAM supercell at one k-point, with the atoms held where r²SCAN+rVV10 left them after a search in PBEsol, and corrected for its size", "program": "VASP 6.6.1, with our DFT code for the band gap and the permittivities, and pydefect 0.10.1 for the correction"}, "notes": ["Charges from +2 to −2 were calculated, in a supercell of 56 atoms whose images lie 13.4 Å apart. There, at one mean-value k-point, away from Γ, VASP relaxed 14 defect structures with PBEsol, and then, with r²SCAN+rVV10, the best at each charge that the defect held. A relaxation stops, often at its first step in the second functional, once it is predicted to gain under 4 meV more in the first or 8 meV in the second, and that gain is counted. One that runs out of steps may have up to 50 meV left. The size correction (after Kumagai and Oba) uses a static permittivity of 9.3 to 11.8 by axis.", "An electron that might trap itself beside it wasn't sought. Only the nearest neighbours are listed, so longer bonds may be left out.", "The remaining notes are on the crystal's structure and ground state.", "The gap in r²SCAN+rVV10 is typically 20 to 30% too narrow, by our tests.", "With spin–orbit coupling a gap in r²SCAN+rVV10 is usually too narrow, so it needn't be nearer the real one than the gap without."], "structure": {"origin_choice": 2, "cell": {"a": 8.511, "c": 6.724}, "sites": [["Ba", "2a", 0.25, 0.25, 0], ["Ga", "2c", 0.75, 0.25, 0], ["Al", "2d", 0.75, 0.25, 0.5], ["Te", "8m", 0.0812, 0.9188, 0.2525]], "relaxed_in": "r²SCAN+rVV10", "starting_structure": "a calculated one, made by putting other elements into a structure from the Materials Project or the Crystallography Open Database and relaxing it with the learned potential PET-OMat"}, "values": {"host_band_gap_eV": 2.0, "stable_charges": [0], "transition_levels": []}, "ground_state": {"method": "r²SCAN+rVV10", "program": "our DFT code", "energy_above_hull_meV_per_atom": 0, "magnetic_order": "none"}, "notes_on_the_results": {"notes": ["VASP then ran DD-RSH-CAM on one of the defect's structures and on the perfect cell, with the atoms held. Those are the states that were stable in r²SCAN or might become so, and the hybrid hasn't tested any other charge. The valence-band top is the perfect cell's highest level, moved by r²SCAN's step from its k-point to the true top, and the gap of 2.0 eV is DD-RSH-CAM's by our DFT code. These values leave out spin–orbit coupling, which narrows the ground state's gap by 0.25 eV. DD-RSH-CAM's share of exact exchange falls from 100% at short range to 15% at long range, which is the inverse of the crystal's electronic permittivity, and is half way between at 0.4 Å.", "The defect is neutral at every Fermi level, with no level found in the gap. No positive state was found to be stable in the gap. No negative state was found to be stable in the gap.", "Counting from the valence-band top, the study from r²SCAN+rVV10's energies, in HSE06's gap of 1.7 eV, has no level in the gap.", "At a charge of 0, it has 4 Te at 2.63 Å, where Al had 4 Te at 2.63 Å."], "on_the_method": {"known_error": "This sort of defect wasn't checked systematically, but donors' levels deeper than 0.1 eV were 0.4 eV from measured ones on average, and anion vacancies' 0.2 eV."}}, "run_times": {"this_property": ["Our DFT code, r²SCAN DFPT permittivity and Born charges with their ground state (14 atoms, 54 k-points, further k-points of its own for the field's response): 64 s on 16 vCPUs (AMD EPYC).", "Our DFT code, RPA@r²SCAN dielectric matrix at one q-point with its ground state (14 atoms, 2 k-points, 2,032 empty bands, 150 eV screening cutoff): 63 s on 16 vCPUs (AMD EPYC).", "Our DFT code, DD-RSH-CAM single point (14 atoms, 36 k-points): 2.0 min on 16 vCPUs (AMD EPYC).", "Our DFT code, DD-RSH-CAM's screened stand-in single point with band energies (14 atoms, 36 k-points, bands at 1 k-point): 3.7 min on 16 vCPUs (Intel Xeon).", "Our DFT code, r²SCAN single point, 2 runs (14 atoms): 13 s (24 k-points) and 21 s (72 k-points) on 4 vCPUs (AMD EPYC).", "Our DFT code, r²SCAN single point with band energies (14 atoms, 24 k-points, bands at 34 k-points): 16 s on 16 vCPUs (AMD EPYC).", "Our DFT code, r²SCAN single point with band energies, 2 runs (14 atoms, 24 k-points): 19 s (bands at 11 k-points) and 19 s (bands at 8 k-points) on 4 vCPUs (AMD EPYC).", "Our DFT code, HSE06 single point with band energies (14 atoms, 36 k-points, bands at 1 k-point): 3.0 min on 16 vCPUs (AMD EPYC).", "Our DFT code, r²SCAN single point with band energies (14 atoms, 54 k-points, bands at 4 k-points): 16 s on 4 vCPUs (AMD EPYC).", "Our DFT code, r²SCAN DFPT Γ-point phonons, permittivity and Born charges with their ground state (14 atoms, 54 k-points, further k-points of its own for the field's response): 78 s on 16 vCPUs (AMD EPYC).", "pydefect, finite-size charge corrections, 13 runs: 2 s each on 4 vCPUs, summing to 26 s.", "Its runs, timed or not, include those on the perfect crystal, and the semilocal search for the defect's structures."]}}